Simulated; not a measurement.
{"material": "amorphous Ge₀.₇Si₀.₃O₁.₇₁N₀.₁₉ on 4H-SiC", "family": "amorphous insulators on GaN and silicon carbide", "design": {"channel": "4H-SiC", "host": "Ge", "guest": "Si", "share": 0.3, "nitrogen": 0.1}, "what": "one cell of amorphous Ge₀.₇Si₀.₃O₁.₇₁N₀.₁₉", "formula": "Ge28N8O68Si12", "method": "Quenched from the melt with the learned potential PET-MAD, which also gave the vibrations, and relaxed with its cell in r²SCAN (our DFT code). The gap with vibrations is from one snapshot, so its difference from the gap at rest is noisy. A gap is at Γ. It passes over one filled level for every 20 anions, and up to as many empty ones that are spread over fewer than ten atoms. The optical permittivity is from r²SCAN in VASP.", "check_against_measurements": {"summary": "Barriers for holes were compared with 18 photoemission values from three groups, mostly of simple oxides on GaN. A change of insulator within one group's values was 0.63 eV off, against 1.03 eV for predicting no change, but among the metal oxides alone it was hardly better than predicting no change. Barriers for electrons failed the same check (1.6 eV off, no better than no change), and oxynitrides, the interface's own dipole and the other properties are unchecked.", "properties": {"barrier for holes": {"bar": "missed, with an error in a change of 0.63 eV, where 0.5 was allowed and predicting no change gives 1.03", "least_change_taken_as_resolved": "0.65 eV"}}, "failed": {"barrier for electrons": "an error in a change of 1.63 eV, against a bar of 0.50 and 1.60 for predicting no change"}}, "known_limit": "Against 12 measured cases on GaN and SiC, ten of this method's conduction edges were within about 0.8 eV, as often high as low. MgO's was about 3 eV too low, and that of an oxide of Al and Ti 1.5 eV too high. So a change in the barrier for electrons between insulators was no better than predicting none.", "caveats": ["By our own rule, a cell is partly crystallised if its cations' strongest Bragg peak is over half a perfect crystal's. Glassy ones have 0.15 to 0.4 of it, and some lie between.", "The hybrid's gaps of these glasses can miss those of real films by about 2 eV either way. Silica's is 9.9 eV against a measured 8.9 (Afanas'ev and Stesmans, 2000), and MgO's barriers on GaN are 2.3 eV for holes and 0.1 for electrons, against a measured 1.2 and 2.8 (Supardan and colleagues, 2019)."], "quench_ps": 14.4, "partly_crystallised": false, "density_g_cm3": 3.282, "optical_permittivity_zz": 2.623, "gap_ev": {"r2scan": 3.615, "hse06": 4.66, "dielectric_dependent_pbe0": 6.729, "dielectric_dependent_pbe0_with_vibrations": 6.34}, "cations": {"Ge": {"anions_around": 4.036, "median_bond_angstrom": 1.756}, "Si": {"anions_around": 4.083, "median_bond_angstrom": 1.636}}, "largest_force_left_ev_angstrom": 0.036, "structure_from_learned_potential": {"lattice_angstrom": [[12.265, 0.0, 0.0], [0.0, 12.265, 0.0], [0.0, 0.0, 12.265]], "sites_fractional": [["O", 0.2236, 0.9327, 0.7266], ["Si", 0.9585, 0.183, 0.4812], ["O", 0.6428, 0.3378, 0.2972], ["Ge", 0.1997, 0.4771, 0.8449], ["Ge", 0.8912, 0.6239, 0.1045], ["O", 0.0504, 0.3576, 0.0288], ["O", 0.6125, 0.0075, 0.5555], ["Ge", 0.3544, 0.3475, 0.2193], ["Ge", 0.3836, 0.4714, 0.0111], ["O", 0.8835, 0.4902, 0.0562], ["O", 0.3711, 0.8125, 0.4508], ["O", 0.3293, 0.6998, 0.2716], ["N", 0.1397, 0.3849, 0.7501], ["O", 0.7966, 0.8834, 0.8759], ["Ge", 0.5265, 0.099, 0.4898], ["N", 0.2571, 0.4093, 0.9643], ["O", 0.7595, 0.6732, 0.1206], ["Ge", 0.448, 0.1513, 0.8226], ["O", 0.9502, 0.6215, 0.2349], ["O", 0.3738, 0.2436, 0.7449], ["O", 0.0772, 0.5275, 0.3986], ["Si", 0.4547, 0.5134, 0.7821], ["O", 0.5083, 0.4017, 0.4728], ["Ge", 0.5951, 0.978, 0.6939], ["O", 0.3517, 0.8906, 0.9103], ["O", 0.1828, 0.1941, 0.0246], ["Ge", 0.3806, 0.461, 0.4505], ["Ge", 0.0865, 0.9952, 0.425], ["O", 0.4804, 0.4805, 0.9085], ["Si", 0.104, 0.62, 0.4909], ["O", 0.0823, 0.1374, 0.4558], ["Ge", 0.7662, 0.1697, 0.0914], ["Si", 0.2716, 0.0052, 0.2499], ["O", 0.9117, 0.0997, 0.5742], ["N", 0.3166, 0.3745, 0.5548], ["Ge", 0.6698, 0.673, 0.4553], ["O", 0.2216, 0.3404, 0.1685], ["O", 0.3895, 0.9575, 0.2854], ["O", 0.5942, 0.984, 0.9726], ["O", 0.3995, 0.029, 0.4889], ["Si", 0.9516, 0.9837, 0.6247], ["O", 0.7915, 0.1052, 0.9664], ["Si", 0.8591, 0.409, 0.5218], ["O", 0.6506, 0.5494, 0.3867], ["Ge", 0.9313, 0.0851, 0.2582], ["O", 0.0398, 0.9282, 0.5404], ["Ge", 0.9673, 0.5031, 0.3139], ["Ge", 0.8819, 0.6296, 0.6133], ["O", 0.5564, 0.6994, 0.538], ["O", 0.8512, 0.7002, 0.7385], ["O", 0.3744, 0.6013, 0.4646], ["N", 0.8844, 0.4889, 0.6263], ["Ge", 0.5346, 0.7368, 0.6737], ["Ge", 0.5266, 0.9132, 0.0906], ["O", 0.4673, 0.0373, 0.1209], ["O", 0.8108, 0.0722, 0.1873], ["O", 0.0035, 0.6807, 0.5485], ["O", 0.0177, 0.9961, 0.7402], ["O", 0.6793, 0.76, 0.3417], ["Ge", 0.6423, 0.4116, 0.4195], ["O", 0.5239, 0.6228, 0.7569], ["O", 0.9464, 0.3064, 0.5212], ["O", 0.0298, 0.1163, 0.1546], ["O", 0.4276, 0.2357, 0.267], ["N", 0.6209, 0.1941, 0.1192], ["O", 0.1397, 0.9779, 0.9206], ["O", 0.3216, 0.5299, 0.7729], ["O", 0.1784, 0.5562, 0.5789], ["O", 0.2197, 0.9821, 0.1187], ["Ge", 0.2059, 0.4305, 0.6348], ["Ge", 0.7843, 0.8249, 0.742], ["Ge", 0.5716, 0.22, 0.2591], ["N", 0.635, 0.8356, 0.7192], ["O", 0.4406, 0.3922, 0.1143], ["O", 0.9845, 0.3936, 0.2248], ["O", 0.8529, 0.2815, 0.0936], ["O", 0.5148, 0.212, 0.575], ["O", 0.5439, 0.6468, 0.1866], ["Ge", 0.36, 0.9132, 0.7659], ["Si", 0.1115, 0.9267, 0.7996], ["Ge", 0.4116, 0.688, 0.1569], ["Si", 0.3144, 0.7014, 0.4033], ["O", 0.0734, 0.801, 0.8234], ["O", 0.6406, 0.859, 0.1505], ["O", 0.407, 0.8025, 0.6898], ["O", 0.3508, 0.6011, 0.064], ["O", 0.3345, 0.4463, 0.3179], ["N", 0.2158, 0.9566, 0.3694], ["O", 0.2332, 0.1309, 0.2326], ["O", 0.9601, 0.7076, 0.0119], ["O", 0.4176, 0.819, 0.0951], ["O", 0.4998, 0.4208, 0.6986], ["O", 0.8608, 0.4672, 0.3984], ["Ge", 0.6608, 0.7278, 0.2055], ["Ge", 0.081, 0.7125, 0.9365], ["Ge", 0.2354, 0.8983, 0.9919], ["Si", 0.1777, 0.3277, 0.0434], ["O", 0.8464, 0.9091, 0.6445], ["O", 0.5728, 0.1885, 0.8897], ["O", 0.3902, 0.1342, 0.9544], ["O", 0.5862, 0.1211, 0.3627], ["N", 0.4598, 0.0208, 0.7463], ["O", 0.1861, 0.7073, 0.4328], ["O", 0.6939, 0.0515, 0.7661], ["Ge", 0.432, 0.3133, 0.6324], ["Ge", 0.7227, 0.0039, 0.8971], ["O", 0.1181, 0.5853, 0.8922], ["O", 0.8972, 0.1762, 0.3621], ["Ge", 0.5249, 0.1301, 0.0184], ["Si", 0.3486, 0.935, 0.4137], ["Si", 0.156, 0.1158, 0.1243], ["Si", 0.9405, 0.3791, 0.1004], ["O", 0.7323, 0.3598, 0.5154], ["O", 0.9897, 0.9711, 0.3199], ["O", 0.1803, 0.7724, 0.0255], ["O", 0.7851, 0.6986, 0.5295]]}, "structure_after_r2scan": {"lattice_angstrom": [[12.099, 0.023, 0.693], [0.023, 12.32, -0.001], [0.693, -0.001, 12.159]], "sites_fractional": [["O", 0.233, 0.9543, 0.73], ["Si", 0.9468, 0.1752, 0.4882], ["O", 0.6557, 0.3392, 0.2821], ["Ge", 0.2177, 0.4945, 0.8514], ["Ge", 0.8697, 0.6186, 0.0925], ["O", 0.0581, 0.3677, 0.0257], ["O", 0.6319, 0.0195, 0.5508], ["Ge", 0.3471, 0.34, 0.2188], ["Ge", 0.3976, 0.4683, 0.0066], ["O", 0.8746, 0.4852, 0.0445], ["O", 0.3521, 0.8075, 0.4534], ["O", 0.3095, 0.6966, 0.2765], ["N", 0.1218, 0.4379, 0.7672], ["O", 0.7824, 0.8686, 0.8783], ["Ge", 0.5335, 0.094, 0.4882], ["N", 0.2716, 0.4139, 0.9601], ["O", 0.7374, 0.6748, 0.0989], ["Ge", 0.4577, 0.1619, 0.8257], ["O", 0.8991, 0.6171, 0.2298], ["O", 0.383, 0.2586, 0.7605], ["O", 0.0631, 0.5615, 0.3513], ["Si", 0.4747, 0.5171, 0.7715], ["O", 0.5011, 0.3913, 0.458], ["Ge", 0.6096, 0.9841, 0.6908], ["O", 0.3428, 0.9022, 0.9147], ["O", 0.1917, 0.2024, 0.0227], ["Ge", 0.372, 0.4535, 0.4476], ["Ge", 0.1019, 0.0069, 0.4112], ["O", 0.4993, 0.4783, 0.8947], ["Si", 0.0835, 0.5935, 0.477], ["O", 0.077, 0.1466, 0.443], ["Ge", 0.7781, 0.1579, 0.0867], ["Si", 0.321, 0.0237, 0.2285], ["O", 0.9124, 0.0874, 0.586], ["N", 0.3144, 0.3741, 0.5684], ["Ge", 0.6739, 0.6694, 0.4509], ["O", 0.2159, 0.3467, 0.1695], ["O", 0.4195, 0.935, 0.2781], ["O", 0.5883, 0.9919, 0.9881], ["O", 0.4159, 0.0095, 0.4869], ["Si", 0.9638, 0.9744, 0.6268], ["O", 0.8035, 0.0877, 0.9618], ["Si", 0.8338, 0.3947, 0.5342], ["O", 0.6546, 0.5461, 0.3836], ["Ge", 0.9345, 0.084, 0.2667], ["O", 0.0644, 0.9356, 0.5336], ["Ge", 0.9457, 0.508, 0.3043], ["Ge", 0.8513, 0.6017, 0.6269], ["O", 0.5504, 0.7159, 0.5256], ["O", 0.8267, 0.6819, 0.7491], ["O", 0.3743, 0.5941, 0.4599], ["N", 0.8243, 0.466, 0.6482], ["Ge", 0.5383, 0.7447, 0.667], ["Ge", 0.5169, 0.9186, 0.1177], ["O", 0.439, 0.0437, 0.1309], ["O", 0.8261, 0.0703, 0.1859], ["O", 0.9852, 0.6396, 0.562], ["O", 0.0176, 0.9901, 0.7431], ["O", 0.7041, 0.7551, 0.336], ["Ge", 0.643, 0.408, 0.4101], ["O", 0.5459, 0.6257, 0.7419], ["O", 0.926, 0.2962, 0.5319], ["O", 0.0459, 0.1412, 0.1791], ["O", 0.4308, 0.2428, 0.2766], ["N", 0.6264, 0.1799, 0.1179], ["O", 0.123, 0.9875, 0.927], ["O", 0.342, 0.5433, 0.7738], ["O", 0.1363, 0.48, 0.5194], ["O", 0.2252, 0.9972, 0.1193], ["Ge", 0.1862, 0.4278, 0.6356], ["Ge", 0.7798, 0.8132, 0.7423], ["Ge", 0.5758, 0.2253, 0.2576], ["N", 0.6371, 0.8404, 0.7109], ["O", 0.4427, 0.3795, 0.1053], ["O", 0.9544, 0.3935, 0.2197], ["O", 0.8588, 0.2737, 0.0747], ["O", 0.5053, 0.2064, 0.572], ["O", 0.5326, 0.6638, 0.2211], ["Ge", 0.3645, 0.9257, 0.7696], ["Si", 0.1135, 0.9342, 0.804], ["Ge", 0.4102, 0.6892, 0.1629], ["Si", 0.3053, 0.6931, 0.4108], ["O", 0.0918, 0.8044, 0.8273], ["O", 0.6369, 0.8726, 0.1652], ["O", 0.4084, 0.8085, 0.6978], ["O", 0.3724, 0.5968, 0.0679], ["O", 0.3216, 0.438, 0.3212], ["N", 0.2425, 0.9817, 0.354], ["O", 0.2648, 0.1477, 0.2197], ["O", 0.95, 0.7073, 0.0062], ["O", 0.426, 0.8145, 0.0896], ["O", 0.5134, 0.4257, 0.6783], ["O", 0.8607, 0.4695, 0.4201], ["Ge", 0.6572, 0.7368, 0.2085], ["Ge", 0.0856, 0.7228, 0.9466], ["Ge", 0.2176, 0.9143, 0.9978], ["Si", 0.1837, 0.3345, 0.0426], ["O", 0.8678, 0.8853, 0.6446], ["O", 0.5848, 0.1933, 0.8829], ["O", 0.3975, 0.1446, 0.9655], ["O", 0.5915, 0.1218, 0.354], ["N", 0.4701, 0.0307, 0.7498], ["O", 0.1783, 0.6858, 0.4637], ["O", 0.7084, 0.045, 0.7657], ["Ge", 0.4347, 0.3193, 0.6315], ["Ge", 0.7236, 0.9966, 0.8982], ["O", 0.1541, 0.6021, 0.9287], ["O", 0.8789, 0.1603, 0.38], ["Ge", 0.5313, 0.1372, 0.0162], ["Si", 0.357, 0.9286, 0.4071], ["Si", 0.1735, 0.1301, 0.1322], ["Si", 0.9341, 0.3787, 0.0907], ["O", 0.7148, 0.3406, 0.5043], ["O", 0.0035, 0.9723, 0.3179], ["O", 0.1584, 0.7931, 0.044], ["O", 0.7722, 0.6837, 0.5402]]}, "run_times": ["r²SCAN and HSE06 on the channel's crystal in our DFT code (8 atoms): 8 s on 16 vCPUs (Intel Xeon).", "melt, quench and vibrations of the glass with PET-MAD, 6 runs (116 atoms): 2,168 to 2,558 s each on 4 vCPUs (AMD EPYC).", "r²SCAN relaxation of the glass in our DFT code, 5 runs (116 atoms): 265 to 1,025 s each on 16 vCPUs (Intel Xeon).", "levels of the glass in our DFT code, once with HSE06 and twice with dielectric-dependent PBE0, 5 runs (116 atoms): 585 to 1,162 s each on 16 vCPUs (Intel Xeon).", "r²SCAN relaxation of the glass in our DFT code, with no result: 344 s on 16 vCPUs (Intel Xeon).", "melt and quench of the insulator on the channel with PET-MAD, 10 runs (287 atoms): 1,074 to 1,807 s each on 16 vCPUs (AMD EPYC, Intel Xeon).", "r²SCAN relaxation of the stack in our DFT code, 10 runs (383 atoms): 237 to 685 s each on 16 vCPUs (Intel Xeon)."]}